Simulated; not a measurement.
{"formula": "PtS2", "space_group": "Fd-3m", "property": "lattice thermal conductivity", "of": {"temperature_K": 300}, "method": {"name": "the phonons' Boltzmann equation with three-phonon, four-phonon and isotope scattering, and wave-like tunnelling between branches, on forces from r²SCAN", "program": "The DFT code, phono3py 4.13 and FourPhonon 1.3, with our own scripts for the force constants", "known_error": "In our test of r²SCAN near 300 K on 44 crystals that are bonded in three dimensions, it lay typically 13% above single crystals' measured values and 50% above polycrystals', and one in ten was off by a factor of 2."}, "notes": ["The conductivity is a mean over directions, for the perfect lattice as it is at 0 K, whether or not that survives to this temperature.", "The force constants were fitted to the forces in 48 randomly displaced supercells, with Born charges found by perturbation theory with r²SCAN.", "The strongest bonds set the cubic forces' share, which says little of a loosely held atom.", "The carriers' medians are weighted by the heat that each mode carries, and that of the free path needn't be the product of the other two. These medians follow whichever modes still carry the heat, so more scattering can raise them.", "Branches are counted from the lowest at each wavevector.", "The phonons' mesh has 729 wavevectors, and a listed mode's share of the heat is that of all its equivalent wavevectors together. The modes nearest Γ also stand for the longer waves that the mesh misses, so their shares, and those of the lowest frequencies, depend on the mesh.", "Tunnelling between branches is in the conductivity, and is left out of the shares of the heat and of the medians.", "The grains' walls are taken to scatter every phonon.", "Wavevectors q are in the reciprocal axes of the conventional cell.", "The values leave out spin–orbit coupling.", "The remaining notes are on the crystal's structure and ground state.", "The gap in r²SCAN is typically 20 to 30% too narrow, by our tests."], "values": {"conductivity_W_per_m_K": 41, "isotopically_pure_conductivity_W_per_m_K": 43, "conductivity_in_100_nm_grains_W_per_m_K": 11, "frequency_below_which_heat_is_carried_in_100_nm_grains_cm-1": {"50%": 70, "90%": 143}, "percent_of_heat_by_the_lowest_three_branches_in_100_nm_grains": 59, "lattice_thermal_diffusivity_mm2_per_s": 24, "isochoric_heat_capacity_MJ_per_m3_K": 1.74, "heat_carriers": {"median_free_path_nm": 350, "median_speed_km_per_s": 2.3, "median_lifetime_ps": 150, "percent_of_heat_capacity_that_carries_half_the_heat": 1.8}, "frequency_below_which_heat_is_carried_cm-1": {"50%": 50, "90%": 112}, "percent_of_heat_by_frequency_cm-1": {"0 to 20": 10, "20 to 40": 26, "40 to 60": 30, "60 to 80": 16, "80 to 100": 5, "100 to 120": 6, "120 to 140": 4, "over 140": 4}, "percent_of_heat_by_branch": {"1": 19, "2": 28, "3": 36, "4": 1, "5": 3, "6": 3, "7 to 36": 10}, "modes_that_carry_the_most_heat": [{"branch": 3, "at": "q = (1/9, 1/9, 1/9)", "equivalent_wavevectors": 8, "frequency_cm-1": 26, "speed_km_per_s": 4.0, "lifetime_ps": 540, "percent_of_heat": 6.8}, {"branch": 3, "at": "q = (1/3, 1/9, 1/9)", "equivalent_wavevectors": 24, "frequency_cm-1": 45, "speed_km_per_s": 3.4, "lifetime_ps": 180, "percent_of_heat": 3.7}, {"branch": 3, "at": "q = (2/9, 0, 0)", "equivalent_wavevectors": 6, "frequency_cm-1": 26, "speed_km_per_s": 3.5, "lifetime_ps": 520, "percent_of_heat": 3.5}, {"branch": 3, "at": "q = (1/3, 1/3, 1/9)", "equivalent_wavevectors": 24, "frequency_cm-1": 59, "speed_km_per_s": 3.0, "lifetime_ps": 200, "percent_of_heat": 2.8}, {"branch": 3, "at": "q = (2/9, 2/9, 0)", "equivalent_wavevectors": 12, "frequency_cm-1": 40, "speed_km_per_s": 3.5, "lifetime_ps": 220, "percent_of_heat": 2.5}, {"branch": 2, "at": "q = (5/9, 1/3, 1/9)", "equivalent_wavevectors": 48, "frequency_cm-1": 51, "speed_km_per_s": 2.3, "lifetime_ps": 150, "percent_of_heat": 2.4}, {"branch": 1, "at": "q = (1/3, 1/9, 1/9)", "equivalent_wavevectors": 24, "frequency_cm-1": 27, "speed_km_per_s": 2.5, "lifetime_ps": 220, "percent_of_heat": 2.4}, {"branch": 2, "at": "q = (1/9, 1/9, 1/9)", "equivalent_wavevectors": 8, "frequency_cm-1": 13, "speed_km_per_s": 2.0, "lifetime_ps": 750, "percent_of_heat": 2.3}], "heat_capacity_weighted_anharmonic_linewidth_percent_of_frequency": 0.22, "cubic_forces_at_classical_thermal_displacements_percent_of_harmonic": 13, "four_phonon_percent_of_heat_carrying_phonons_scattering": 4, "tunnelling_percent_of_conductivity": 1}, "measured": ["Measured on PtS2 (P-3m1): thermal conductivity 85.6 W/(m K) (film, 4 nm, in the basal plane, 295 K, optothermal Raman)."], "structure": {"origin_choice": 2, "cell": {"a": 10}, "sites": [["Pt", "16c", 0, 0, 0], ["S", "32e", 0.2385, 0.2385, 0.2385]], "relaxed_in": "r²SCAN", "starting_structure": "a calculated one from the Alexandria database"}, "ground_state": {"method": "r²SCAN", "program": "dft", "energy_above_hull_meV_per_atom": 0, "magnetic_order": "none"}, "notes_on_the_results": {"notes": ["The conductivity would be 4% higher without four-phonon scattering, and 2% lower in the relaxation-time approximation.", "Our own correction for the longest sound waves, which phono3py's mesh samples poorly, gives 10% of the conductivity.", "By the fitted force constants, the lowest optical mode at Γ is 95 cm⁻¹, with 82% of its kinetic energy on Pt and 18% on S; and the lowest mode of the waves that double the cell, at L, is 44 cm⁻¹, moving the atoms mostly across the wavevector, with 75% of its kinetic energy on Pt and 25% on S. A mode can be low because its atoms are heavy, so these shares needn't show which atom is held most loosely.", "A separate calculation of its harmonic spectrum, by frozen waves, found no imaginary mode at its own wavevectors."]}, "run_times": {"this_property": ["Drawing of randomly displaced supercells: 1 s on 4 vCPUs (AMD EPYC).", "r²SCAN single point, 46 runs: from 9 s (36 atoms, 12 k-points) to 22 s (36 atoms, 32 k-points) on 16 vCPUs (AMD EPYC), summing to 10 min.", "r²SCAN single point, 6 runs (36 atoms, 9 k-points): 19 to 25 s each on 4 vCPUs (AMD EPYC), summing to 2.2 min.", "r²SCAN DFPT permittivity and Born charges with their ground state (12 atoms, 4×4×4 k-mesh, further k-points of its own for the field's response): 13 s on 16 vCPUs (AMD EPYC).", "phono3py and FourPhonon, phonon Boltzmann transport with three-phonon scattering and randomly sampled four-phonon processes, after a fit of force constants to given forces (12 atoms, 729 three-phonon q-points): 62 s on 16 vCPUs (AMD EPYC).", "Together these used 3.2 vCPU-hours."]}}